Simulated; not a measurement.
{"formula": "La3Ga4Ge4", "space_group": "P2/m", "property": "relaxed structure and formation energy", "method": {"name": "r²SCAN", "program": "dft", "known_error": "On alloys and other crystals with few anions or none in our tests, it missed measured formation enthalpies by 0.05 eV per atom and volumes by 1.5% on average. Its competing phases and elements may have used any of our builds. Put on one zero, their energies agreed within 0.13 meV per atom in nine of ten, but about one magnetic run in fifty ended in another state."}, "notes": ["A learned potential took the relaxation's first steps, and DFT finished it. No distortion of lower symmetry was looked for, except any that an order of spins or orbitals brings, so the crystal may be unstable against one.", "The hull is built from a list of measured and predicted phases of these elements, in the same method. Most of those were relaxed by a learned potential and then loosely by DFT, which in a few left the potential's cell as it was.", "The states at the Fermi level are averaged over about 0.1 eV.", "A label such as La1 counts that element's sites, in the structure's order.", "The formation energy is relative to double hcp La, α-Ga and diamond Ge.", "Our list of phases has no other structure of this formula, so none was compared."], "structure": {"cell": {"a": 4.51, "b": 4.201, "c": 13.787, "beta": 98.53}, "sites": [["La", "1a", 0, 0, 0], ["La", "2n", 0.1412, 0.5, 0.2827], ["Ga", "2m", 0.329, 0, 0.8213], ["Ga", "2n", 0.2686, 0.5, 0.5414], ["Ge", "2m", 0.3569, 0, 0.645], ["Ge", "2n", 0.4751, 0.5, 0.0906]], "relaxed_in": "r²SCAN", "before_relaxation": {"source": "a calculated one from the Alexandria database", "space_group": "P2/m", "cell": {"a": 4.486, "b": 4.24, "c": 13.905, "beta": 98.35}, "sites": [["La", "1a", 0, 0, 0], ["La", "2n", 0.1386, 0.5, 0.2816], ["Ga", "2m", 0.3257, 0, 0.821], ["Ga", "2n", 0.2682, 0.5, 0.5416], ["Ge", "2m", 0.3638, 0, 0.6445], ["Ge", "2n", 0.4726, 0.5, 0.0908]]}}, "values": {"formation_energy_eV_per_atom": -0.7, "energy_above_hull_meV_per_atom": 11, "cohesive_energy_eV_per_atom": 4.21, "band_gap_eV": 0.0, "states_at_fermi_level_per_eV_per_atom": 0.14, "unenhanced_sommerfeld_coefficient_mJ_per_K2_per_mol_of_atoms": 0.34, "density_g_per_cm3": 6.34, "volume_Å3_per_atom": 23.48, "magnetic_order": "none", "dimensions_of_bonding": 3, "is_polar": false, "nearest_neighbours_Å": {"Ga–Ge": 2.45, "Ga–Ga": 2.52, "La–Ga": 3.06, "La–Ge": 3.13}, "neighbours": {"La1": "4 Ga (2 at 3.06 and 2 at 3.61 Å) and 8 Ge (4 at 3.13 and 4 at 3.53 Å)", "La2": "6 Ge at 3.14 to 3.70 Å and 7 Ga at 3.17 to 3.63 Å", "Ga1": "3 Ge (1 at 2.45 and 2 at 2.52 Å) and 6 La (3 at 3.06 to 3.17 and 3 at 3.61 to 3.63 Å)", "Ga2": "2 Ga at 2.52 Å, 2 Ge at 2.54 Å and 3 La (1 at 3.26, 1 at 3.32 and 1 at 3.53 Å)", "Ge1": "3 Ga (1 at 2.45 and 2 at 2.54 Å) and 4 La (2 at 3.14 and 2 at 3.33 Å)", "Ge2": "2 Ga at 2.52 Å, 1 Ge at 2.54 Å and 6 La at 3.13 to 3.70 Å"}, "lowest_mixture_of_other_formulas": [{"formula": "LaGaGe", "space_group": "P3m1", "share_of_atoms": 0.682, "formation_energy_eV_per_atom": -0.86, "structure_is_from": "Alexandria"}, {"formula": "LaGa3", "space_group": "C2/m", "share_of_atoms": 0.182, "formation_energy_eV_per_atom": -0.682, "structure_is_by_analogy": true}, {"formula": "Ge", "share_of_atoms": 0.136}], "energy_above_that_mixture_meV_per_atom": 11}, "notes_on_the_results": {"notes": ["The relaxed crystal is itself among the listed phases, one from Alexandria.", "No moments survive from a start with parallel spins."]}, "run_times": {"relaxation_and_ground_state": ["The learned potential PET-MAD, first guess at the structure, which DFT may not use (11 atoms): 9 s on 4 vCPUs (Intel Xeon).", "r²SCAN single point, 2 runs (11 atoms): 14 s (120 k-points, light settings) and 15 s (40 k-points, spin-polarised) on 4 vCPUs (AMD EPYC).", "r²SCAN single point, 2 runs (11 atoms): 8 s (120 k-points, spin-polarised, light settings) and 13 s (360 k-points) on 16 vCPUs (AMD EPYC).", "r²SCAN relaxation (11 atoms, 168 k-points, 6 steps): 18 s on 16 vCPUs (AMD EPYC).", "r²SCAN single point with band energies (11 atoms, 168 k-points, bands at 226 k-points): 21 s on 16 vCPUs (AMD EPYC).", "Together these used 19 vCPU-minutes."]}}